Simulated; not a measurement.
{"formula": "Ti2ICl5", "space_group": "Amm2", "property": "electric field gradients and quadrupole couplings", "method": {"name": "r²SCAN+U+rVV10 (U = 1.4 eV on Ti)", "program": "dft", "known_error": "In our tests on 74 crystals, none a known magnet or with a U, 83 quadrupole couplings lay typically 10% from the measured ones, but small ones can be far off, and in four salts with nearly degenerate d orbitals Fe's Mössbauer splittings were mostly 1.6 to 3 times too large."}, "notes": ["The gradients are for atoms at rest. Vzz is the tensor's principal value of largest size. A coupling is the size of eQVzz/h, for the isotope's tabulated quadrupole moment Q (Stone, IAEA, INDC(NDS)-0833, 2021). A site's number counts its element's sites in the structure's order.", "Spin–orbit coupling is left out, which can move the gradients at and beside I. In our tests it moved some heavy elements' by next to nothing, and Bi's in Bi₂Se₃ by over half.", "The gradients are those of the magnetic state, whose order, uneven filling of the orbitals or slight distortion can give a site a gradient or an asymmetry that the structure's symmetry forbids. Where it makes a site's atoms differ, the largest is given. An NQR line leaves out the hyperfine field of that order, which would split it.", "The remaining notes are on the crystal's structure and ground state.", "In our tests on five chlorides and bromides, the gap in r²SCAN with a U was up to 1.5 eV too narrow.", "r²SCAN+U+rVV10 can choose the wrong magnetic order, or give one to a crystal that really has none.", "A U can give moments to a compound with one d electron that really has none, as it does the metal SrVO₃, and VO₂, whose ions really pair."], "caution": "The crystal's structure or ground state is in some doubt; see the notes after the results.", "values": {"sites": {"Ti": {"Vzz_1e21_V_per_m2": -9.43, "asymmetry": 0.12, "isotope": "49Ti", "quadrupole_coupling_size_MHz": 56.3, "highest_NQR_line_MHz": 12.1}, "I": {"Vzz_1e21_V_per_m2": -25.2, "asymmetry": 0.78, "isotope": "127I", "quadrupole_coupling_size_MHz": 420, "highest_NQR_line_MHz": 115}, "Cl1": {"Vzz_1e21_V_per_m2": -7.18, "asymmetry": 0.22, "Vzz_axis": "along b", "isotope": "35Cl", "quadrupole_coupling_size_MHz": 14.2, "highest_NQR_line_MHz": 7.15}, "Cl2": {"Vzz_1e21_V_per_m2": -6.73, "asymmetry": 0.19, "Vzz_axis": "at 90° to its shortest bond (to Ti)", "isotope": "35Cl", "quadrupole_coupling_size_MHz": 13.3, "highest_NQR_line_MHz": 6.69}, "Cl3": {"Vzz_1e21_V_per_m2": -7.16, "asymmetry": 0.26, "Vzz_axis": "at 87° to its shortest bond (to Ti)", "isotope": "35Cl", "quadrupole_coupling_size_MHz": 14.1, "highest_NQR_line_MHz": 7.15}}}, "structure": {"cell": {"a": 5.992, "b": 10.866, "c": 6.699}, "sites": [["Ti", "4c", 0.2529, 0, 0], ["I", "2a", 0, 0, 0.3481], ["Cl", "2b", 0.5, 0, 0.7091], ["Cl", "4d", 0, 0.1523, 0.8601], ["Cl", "4e", 0.5, 0.1564, 0.1342]], "relaxed_in": "r²SCAN+U+rVV10 (U = 1.4 eV on Ti)", "starting_structure": "a calculated one from the Open Quantum Materials Database"}, "ground_state": {"method": "r²SCAN+U+rVV10", "program": "dft", "energy_above_hull_meV_per_atom": 39, "magnetic_order": "antiferromagnetic"}, "notes_on_the_results": {"notes": ["By Löwdin's projections, Cl1's p orbital along the axis of Vzz holds 1.89 electrons, and the two across it 1.78 each on average; Cl2's p orbital along the axis of Vzz holds 1.88 electrons, and the two across it 1.77 each on average; Cl3's p orbital along the axis of Vzz holds 1.88 electrons, and the two across it 1.77 each on average. These counts move charge from anions to cations, so they compare only between sites with like neighbours, and to about 0.03 electron. In our tests an imbalance of under 0.2 electron followed the gradient poorly.", "The remaining notes are on the crystal's structure and ground state.", "The electrons with a U may settle in several states, and this is the lowest that a search found in this cell."]}, "run_times": {"this_property": ["r²SCAN+U+rVV10 single point with electric field gradients (8 atoms, 180 k-points, spin-polarised): 19 s on 16 vCPUs (AMD EPYC).", "r²SCAN+U+rVV10 single point (8 atoms, 180 k-points, spin-polarised): 23 s on 16 vCPUs (AMD EPYC).", "Together these used 11 vCPU-minutes."]}}